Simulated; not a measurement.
{"formula": "UTeCl9", "space_group": "P-1", "property": "electric field gradients and quadrupole couplings", "method": {"name": "r²SCAN+rVV10", "program": "dft", "known_error": "In our tests on 74 crystals, none a known magnet or with a U, 83 quadrupole couplings lay typically 10% from the measured ones, but small ones can be far off, and in four salts with nearly degenerate d orbitals Fe's Mössbauer splittings were mostly 1.6 to 3 times too large."}, "notes": ["The gradients are for atoms at rest. Vzz is the tensor's principal value of largest size. A coupling is the size of eQVzz/h, for the isotope's tabulated quadrupole moment Q (Stone, IAEA, INDC(NDS)-0833, 2021). A site's number counts its element's sites in the structure's order.", "Spin–orbit coupling is left out, which can move the gradients at and beside U and Te. In our tests it moved some heavy elements' by next to nothing, and Bi's in Bi₂Se₃ by over half.", "The gradients are those of the magnetic state, whose order, uneven filling of the orbitals or slight distortion can give a site a gradient or an asymmetry that the structure's symmetry forbids. Where it makes a site's atoms differ, the largest is given. An NQR line leaves out the hyperfine field of that order, which would split it.", "The remaining notes are on the crystal's structure and ground state.", "A partly filled 5f shell has several states in r²SCAN, and a calculation can end in one that is up to 0.1 eV per atom above the lowest, with another gap and another ranking of the magnetic orders. In our tests against measurement, r²SCAN bound uranium's fluorides and chlorides too strongly, by 0.06 to 0.24 eV per atom, and most at its highest valences.", "The ground state's moments on uranium are the spins alone, without the orbital moments that spin–orbit coupling brings. The real moments on uranium, and their order, may be quite different, or they may vanish.", "r²SCAN puts the filled 5f levels of uranium too high and the empty ones too low, so the real gap may be much wider than r²SCAN's, as it was by 1.5 to 2 eV in our tests of three dioxides.", "With spin–orbit coupling a gap in r²SCAN+rVV10 is usually too narrow, so it needn't be nearer the real one than the gap without.", "r²SCAN+rVV10 can choose the wrong magnetic order, or give one to a crystal that really has none."], "caution": "Some of these results are doubtful; see the notes after them.", "values": {"sites": {"U": {"Vzz_1e21_V_per_m2": null}, "Te": {"Vzz_1e21_V_per_m2": -26.8, "asymmetry": 0.04}, "Cl1": {"Vzz_1e21_V_per_m2": 28.0, "asymmetry": 0.04, "Vzz_axis": "towards a neighbouring Te", "isotope": "35Cl", "quadrupole_coupling_size_MHz": 55.3, "highest_NQR_line_MHz": 27.7}, "Cl2": {"Vzz_1e21_V_per_m2": 4.31, "asymmetry": 0.04, "Vzz_axis": "towards a neighbouring U", "isotope": "35Cl", "quadrupole_coupling_size_MHz": 8.52, "highest_NQR_line_MHz": 4.26}, "Cl3": {"Vzz_1e21_V_per_m2": 4.38, "asymmetry": 0.06, "Vzz_axis": "towards a neighbouring U", "isotope": "35Cl", "quadrupole_coupling_size_MHz": 8.64, "highest_NQR_line_MHz": 4.32}, "Cl4": {"Vzz_1e21_V_per_m2": 7.81, "asymmetry": 0.51, "Vzz_axis": "at 28° to its shortest bond (to U)", "isotope": "35Cl", "quadrupole_coupling_size_MHz": 15.4, "highest_NQR_line_MHz": 8.03}, "Cl5": {"Vzz_1e21_V_per_m2": 7.75, "asymmetry": 0.34, "Vzz_axis": "at 24° to its shortest bond (to U)", "isotope": "35Cl", "quadrupole_coupling_size_MHz": 15.3, "highest_NQR_line_MHz": 7.8}, "Cl6": {"Vzz_1e21_V_per_m2": 29.0, "asymmetry": 0.02, "Vzz_axis": "towards a neighbouring Te", "isotope": "35Cl", "quadrupole_coupling_size_MHz": 57.4, "highest_NQR_line_MHz": 28.7}, "Cl7": {"Vzz_1e21_V_per_m2": 4.07, "asymmetry": 0.12, "Vzz_axis": "towards a neighbouring U", "isotope": "35Cl", "quadrupole_coupling_size_MHz": 8.03, "highest_NQR_line_MHz": 4.03}, "Cl8": {"Vzz_1e21_V_per_m2": 6.36, "asymmetry": 0.6, "Vzz_axis": "at 25° to its shortest bond (to U)", "isotope": "35Cl", "quadrupole_coupling_size_MHz": 12.6, "highest_NQR_line_MHz": 6.64}, "Cl9": {"Vzz_1e21_V_per_m2": 27.8, "asymmetry": 0.03, "Vzz_axis": "towards a neighbouring Te", "isotope": "35Cl", "quadrupole_coupling_size_MHz": 54.8, "highest_NQR_line_MHz": 27.4}}}, "structure": {"cell": {"a": 6.433, "b": 9.494, "c": 11.453, "alpha": 105.95, "beta": 106.88, "gamma": 90.09}, "sites": [["U", "2i", 0.1227, 0.2669, 0.211], ["Te", "2i", 0.3051, 0.3108, 0.6722], ["Cl", "2i", 0.0442, 0.8036, 0.4346], ["Cl", "2i", 0.0274, 0.9664, 0.7753], ["Cl", "2i", 0.1572, 0.7532, 0.9948], ["Cl", "2i", 0.1325, 0.5959, 0.6663], ["Cl", "2i", 0.2617, 0.5197, 0.2035], ["Cl", "2i", 0.2785, 0.3498, 0.8754], ["Cl", "2i", 0.3845, 0.1411, 0.1057], ["Cl", "2i", 0.4134, 0.2988, 0.429], ["Cl", "2i", 0.4769, 0.0945, 0.6676]], "relaxed_in": "r²SCAN+rVV10", "starting_structure": "a guess, made by putting other elements into another crystal's structure, and relaxing or resizing it with learned potentials"}, "ground_state": {"method": "r²SCAN+rVV10", "program": "dft", "energy_above_hull_meV_per_atom": 0, "magnetic_order": "antiferromagnetic", "kind_of_order_is_decided_in_this_method": false}, "notes_on_the_results": {"notes": ["In 10²¹ V/m², Vzz comes out as +2.72 (asymmetry 0.85) at U. That isn't given as a value, since the f shell may be partly filled, and this calculation can't be relied on for which of its orbitals are filled.", "By Löwdin's projections, Cl1's p orbital along the axis of Vzz holds 1.43 electrons, and the two across it 1.92 each on average; Cl6's p orbital along the axis of Vzz holds 1.41 electrons, and the two across it 1.92 each on average; Cl9's p orbital along the axis of Vzz holds 1.43 electrons, and the two across it 1.92 each on average. These counts move charge from anions to cations, so they compare only between sites with like neighbours, and to about 0.03 electron. In our tests such counts followed large changes of a gradient, but not always those of about 10%.", "Where the asymmetry is near 1, Vzz's sign and axis say little.", "The remaining notes are on the crystal's structure and ground state.", "The magnetic order is undecided, since the lowest states are too close to rank with confidence."]}, "run_times": {"this_property": ["r²SCAN+rVV10 single point with electric field gradients (22 atoms, 60 k-points, spin-polarised): 1.9 min on 16 vCPUs (AMD EPYC).", "r²SCAN+rVV10 single point (22 atoms, 60 k-points, spin-polarised): 5.7 min on 16 vCPUs (Intel Xeon).", "Together these used 2.0 vCPU-hours."]}}